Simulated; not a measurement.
{"formula": "Li8NbO6", "space_group": "P-1", "property": "refractive index and optical absorption", "method": {"name": "r²SCAN by independent particles, moved to HSE06's gap, without excitons, local fields, phonons or spin–orbit coupling", "program": "dft", "known_error": "We have no test on magnets, and in our tests on 54 other crystals with direct gaps over 1.2 eV, it missed the refractive index measured below the gap by 3% on average."}, "notes": ["The onsets share the error of HSE06's gap. In our one test on a magnet of a 4d or 5d metal HSE06's gap was about 2 eV wider than the measured one, and in 44 magnetic insulators of 3d metals it missed by 0.7 eV on average.", "The remaining notes are on the crystal's structure and ground state.", "r²SCAN can choose the wrong magnetic order, or give one to a crystal that really has none."], "caution": "Some of these results are doubtful; see the notes after them.", "structure": {"cell": {"a": 5.332, "b": 5.453, "c": 5.923, "alpha": 91.19, "beta": 115.77, "gamma": 118.99}, "sites": [["Li", "2i", 0.1283, 0.2356, 0.637], ["Li", "2i", 0.263, 0.496, 0.3671], ["Li", "2i", 0.2999, 0.6317, 0.9748], ["Li", "2i", 0.4117, 0.8973, 0.6461], ["Nb", "1a", 0, 0, 0], ["O", "2i", 0.1298, 0.9057, 0.754], ["O", "2i", 0.1564, 0.7628, 0.2437], ["O", "2i", 0.4812, 0.3912, 0.2403]], "relaxed_in": "r²SCAN", "starting_structure": "a calculated one from the Materials Project"}, "values": {"refractive_index_at_long_wavelengths": 1.83, "electronic_permittivity": 3.34, "refractive_index_at_589_nm": 1.91, "refractive_index_at_589_nm_by_polarisation": {"at 54° from b": 1.87, "at 32° from a": 1.88, "at 44° from c": 1.97}, "birefringence_at_long_wavelengths": 0.038, "birefringence_at_589_nm": 0.097, "abbe_number": null, "onset_of_direct_absorption_at_1_per_μm_eV": 2.22, "onset_above_band_gap_eV": 0.26, "onset_of_direct_absorption_at_10_per_μm_eV": 3.12, "direct_absorption_at_589_nm_per_μm": 0.69, "efficiency_of_an_ideal_solar_cell_0.5_μm_thick_by_direct_absorption_percent": 12.0}, "ground_state": {"method": "r²SCAN", "program": "dft", "energy_above_hull_meV_per_atom": 57, "magnetic_order": "antiferromagnetic"}, "notes_on_the_results": {"notes": ["Every transition is moved up by 1.25 eV, which makes the least direct gap 2.03 eV, as in HSE06. The band gap in HSE06 is 1.95 eV, and without phonons nothing is absorbed between the two.", "The transition across r²SCAN's least direct gap is forbidden or nearly so: its Kane energy 2|p|²/m is under 0.01 eV. No transition at that point up to 3.0 eV higher has a mean Kane energy of 1 eV.", "Some polarisation reaches 1 per μm at 2.03 eV, and each has done so by 2.46 eV. But they don't all reach it at once until 4.98 eV.", "Up to 9 eV, the mean ε₂, smoothed, has peaks of 0.39 at 2.3 eV, 0.57 at 3.1 eV, 0.39 at 5.1 eV and 3.7 at 7.1 eV.", "Light of 589 nm lies above the direct gap, so the index there is the real part of a complex one, which we haven't tested and which can change fast with the wavelength. The mean index doesn't rise from 656 nm to 486, where it is 1.88 and 1.83, so it has no Abbe number.", "Sunlight (AM1.5G) offers 15.7 mA/cm² above the band gap of 1.95 eV, of which a film 500 nm thick on a mirror, with no reflection at its front, absorbs 8.0 by direct transitions. With only the radiative loss of a perfect absorber with that gap, a film's efficiency would be 12.0%. That is as uncertain as the absorption near the edge.", "The shift exceeds the gap that it corrects, so the strength of the absorption near the edge is uncertain. Where that absorption is strong, the index is uncertain too, even at long wavelengths. In a magnet one shift for all transitions is crude, and those within an ion's own shell, which colour many such crystals, are missing.", "The remaining notes are on the crystal's structure and ground state.", "Without a U, the gap in r²SCAN of a compound with moments on an open d shell can be several times too narrow."]}, "run_times": {"this_property": ["HSE06 single point with band energies (30 atoms, 30 k-points, bands at 2 k-points, spin-polarised): 46 s on 16 vCPUs (AMD EPYC).", "r²SCAN single point with independent-particle optics, 2 runs (30 atoms, 162 k-points, spin-polarised): 32 s (1 k-point for the optics, 46 empty bands) and 13 min (78 empty bands) on 16 vCPUs (AMD EPYC).", "Together these used 3.9 vCPU-hours."]}}